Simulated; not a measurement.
{"title": "A matched pair for the selective deposition of Mo: MoCl₅, with no inhibitor, on Ir(111) and on SiO₂", "precursor": "MoCl₅ [molybdenum pentachloride]", "co-reactant": "H₂ [hydrogen]", "series": ["Selective deposition: MoCl₅ [molybdenum pentachloride], with no inhibitor, on two surfaces. The first is each member in turn, and the second is amorphous SiO₂ with 4.1 OH per nm²", "Selective deposition: each precursor, with no inhibitor, on two surfaces. The first is bare Ir(111), and the second is amorphous SiO₂ with 4.1 OH per nm²"], "method": "Plane-wave PAW DFT, on periodic slabs. Learned potentials quenched any glass and proposed the poses and paths, and r²SCAN+rVV10 refined the lowest, so it gives the structures, bond lengths and charges. The other functionals' energies are single points on those structures, with hybrids only where the slab has a gap. A lower pose or path may exist, and only a few sorts of first reaction were searched.", "known_errors": "Such calculations failed our test of whether they predict a measured selectivity. A kinetic rule, which we fixed beforehand, turned their energies into a call of growth on one surface, on the other, or with no selectivity. It was right for 22 of 50 published cases (44%), where always saying “no selectivity” is right for 25. Of the 25 selective cases it got 6 and had 3 backwards, and it called 9 of the other 25 selective. Where all the functionals agreed it was right for 19 of 38. On 24 further cases it got 11, as does that same guess. This tests the slabs, the energies and that rule together, and says nothing of any one energy's accuracy. The simpler comparisons of rates that are given here weren't tested themselves, and neither they nor the methods' agreement should be read as a forecast of whether or where a film grows. Each surface is one small, ideal patch, which is taken to stay as it is. A rate is that of the most reactive site that was found, however scarce, so a face with few such sites can seem as reactive as one with many. Steps, grain boundaries, dirt, later reactions, the precursor's decomposition in the gas and the growth of nuclei are left out, so a ratio of first steps' rates isn't a film's selectivity. This method's transition states missed our check against measurements: r²SCAN+rVV10 put 18 of 19, mostly of small molecules on silicon and metals, lower against the gas than experiments do, and was off by 0.38 eV on average (76% of their mean size, or 3.7 decades in a rate at 250 °C), and rev-vdW-DF2 by 0.30 eV (59%). A second check judged r²SCAN+rVV10's mean errors by pass marks that we fixed beforehand. Its measurements are mostly of small molecules, and its desorptions mostly of weakly bound ones, near 200 K. The 55 free-energy barriers to desorption from metals were 22% off, mostly too high, which passes, but is no better than guessing one value for all (rev-vdW-DF2 was 30% off, mostly too low, and misses). Without Au and Ag r²SCAN+rVV10's error is 32%, which would miss. The 31 on bare oxides and graphite were 18% off, which passes (rev-vdW-DF2 was 29% off, and misses). The 20 prefactors of desorption were 1.5 decades off, mostly too high, which only just passes, but is no better than guessing one value for all. The 16 free-energy barriers to a first reaction on metals were 26% off, mostly too low, which misses (rev-vdW-DF2 was 26% off, mostly too low, and misses). The 14 free-energy barriers to a layer's decomposition on metals were 51% off, mostly too high, which misses, and is no better than guessing one value for all (rev-vdW-DF2 was 50% off, and misses). The worst was four times too high, in a perfect layer that left its fragments no free site, and 3 more layers gave no value. The 10 chances that a precursor reacts at a collision were 4.2 decades off, too high in 8, which misses, and is no better than guessing one value for all (rev-vdW-DF2 was 4.0 decades off, too high in 8, and misses). About half of those references are our estimates from the dose that saturates a face, whereas the calculation is for its best site. The 12 chances that H₂ or CH₄ reacts at a collision with a metal were 1.6 decades off, too high in 12, which passes (rev-vdW-DF2 was 1.0 decades off, too high in 10, and passes). The 43 full layers' densities were 27% off, which misses. On metals the outcome was right for 42 of 43 molecules that react on heating, and 18 of 27 that leave whole, which misses. Another 5 of its slowest cases hadn't ended. No rate was checked for a precursor of Mo, Ru or Hf, on a native oxide, or for any precursor on a layer. The SiO₂ slab isn't in its lowest form. The values here count from the slab as it was prepared, unless they say otherwise.", "definitions": "Energies are electronic ones, in eV, with no zero-point term. A binding energy, a top and a reaction energy count from the surface and the molecule apart, and are negative where they lie lower. A reaction's top is its highest saddle, or what stands in for one, and its products may lie higher still. Its barrier is that top above the whole molecule's bound state, as it's given. No barrier was searched between that state and the gas or a path's start, so the desorption barrier is taken as the binding's size. A reaction's values are those of the site where its path was followed, and its product may lie lower at another. A table of the fastest reaction's rates takes each method's own fastest at each temperature. A star marks what is bound to the surface, and ·H a molecule or ligand that has taken up a hydrogen.", "rates": {"about": "Rates are by transition-state theory, from each named method's energies on r²SCAN+rVV10's structures, with a value for each temperature. The spread is the range of the methods' logarithms. rev-vdW-DF2 and optB88-vdW are close kin, so their agreement shows little. Gases are ideal, with their translation, rigid rotation, symmetry number and spin. Calculated vibrations are r²SCAN+rVV10's harmonic ones, of the whole molecule and of the surface's light atoms that it engages. A small imaginary one counts as real, and any under 50 cm⁻¹ is raised to that. Estimated vibrations come from a rule of ours, which turns a gas's rigid motions into soft vibrations and is fitted to calculated ones, so their prefactors are only typical ones. On 919 calculated states, most of them outside that fit, it misses the free energy's thermal part by 12% on average (about 13-fold in a rate at 280 °C), and by far more with bulky ligands, so it's shifted to match a like calculated state where there is one. Where H₂ meets a precursor's fragment, the estimate for a top or an added product is instead the median of the like calculated ones, which misses those by 7% on average. Every site is taken to cover 0.2 nm², to match the calculated one, to ignore its neighbours and to trap each molecule that strikes it while it's empty. Desorption follows from that by detailed balance. “At once” marks a constant over kT/h, about 10¹³ s⁻¹, where this theory fails and no spread is given. A reaction's rate is how fast an unreacted site is converted for good, if that were its only reaction. A product can fall back until its by-product leaves, or until a further step uses it up, which is assumed to take a second. Only the time that a site spends unreacted is counted, so a rate can exceed that step's. A reaction with no barrier, whose product lies below the bound molecule, is taken straight from the gas, with no wait as that molecule, so its rate is an upper limit. An H atom that splits off an arriving molecule on a metal is assumed not to return. The rate includes the wait for a molecule, so it can't exceed the collisions, and methods that all reach that limit may still differ on the barrier. Tunnelling, other conformers and a weakly bound molecule's free gliding are left out, so the spread isn't the whole error. These are single steps on an ideal face, and not rates of growth.", "celsius": [250, 400, 550], "pressures_Pa": {"precursor": 10, "co-reactant": 100}}, "surfaces": {"Ir(111)": {"is": "bare Ir(111)", "work_function_eV": {"r²SCAN+rVV10": 5.63}}, "SiO₂": {"is": "amorphous SiO₂ with 4.1 OH per nm²", "note": "This is one patch of 1.5 nm² of one glass, whose sites differ from each other and from other patches'. It has strained small rings, and hollows about 5 Å deep.", "slab's_band_edges_from_the_vacuum_eV": {"r²SCAN+rVV10": {"highest_filled": -8.15, "lowest_empty": -1.93}, "HSE06-D3(BJ)": {"highest_filled": -9.09, "lowest_empty": -1.75}}}}, "precursor_on_the_clean_surfaces": {"Ir(111)": {"cell": "1.02 nm², 64 atoms before the gas, 3×3 k-points and 570 eV", "whole_molecule": {"held_by": "3 bonds between its Mo and the face's Ir and 4 bonds between its Cl and the face's Ir", "shortest_distances_Å": {"its Mo to the face's Ir": 2.5, "its Cl to the face's Ir": 2.39}, "its_most_stretched_bond": "Mo–Cl, by 15%", "bader_charge_of_the_bound_molecule_e": -0.53, "binding_energy_eV": {"r²SCAN+rVV10": -4.16, "rev-vdW-DF2": -3.47, "optB88-vdW": -3.37, "spread": "0.79 eV (19%)"}, "vibrations": "calculated", "desorption": {"log10_prefactor_per_second_at_400_C": 18.7, "log10_rate_constant_per_second": {"r²SCAN+rVV10": [-20.0, -11.3, -5.9], "rev-vdW-DF2": [-13.4, -6.2, -1.7], "optB88-vdW": [-12.4, -5.4, -1.1], "spread": [7.6, 5.9, 4.8]}}}, "fastest_reaction_by_r²SCAN+rVV10_at_400_C": {"equation": "MoCl₅ → MoCl₄* + Cl*", "doubts": ["Some of these results are doubtful; see the notes after them."], "sort": "scission of its Mo–Cl bond", "lengths_at_its_top_Å": {"Mo–Cl, parting": 3.0}, "bader_charge_of_the_gas's_atoms_at_its_end_e": -0.6, "barrier_eV": {"r²SCAN+rVV10": 0.14, "rev-vdW-DF2": 0.18, "optB88-vdW": 0.18, "spread": "0.04 eV (29%)"}, "top_eV": {"r²SCAN+rVV10": -4.01, "rev-vdW-DF2": -3.3, "optB88-vdW": -3.19, "spread": "0.82 eV (20%)"}, "reaction_energy_eV": {"r²SCAN+rVV10": -4.41, "rev-vdW-DF2": -3.61, "optB88-vdW": -3.5, "spread": "0.91 eV (21%)"}, "vibrations": "calculated", "log10_prefactor_per_second_at_400_C": 12.9, "notes_on_the_results": {"doubts": ["By r²SCAN+rVV10 at 400 °C its product mostly falls back, so its rate rests on the assumed further step, and would be higher if that is quicker, as when its parts move apart on the metal or one of them desorbs."]}}, "log10_rate_of_the_fastest_reaction_per_site_per_second": {"r²SCAN+rVV10": [2.9, 2.4, 2.1], "rev-vdW-DF2": [1.8, 1.5, 1.3], "optB88-vdW": [1.7, 1.5, 1.3], "spread": [1.2, 0.9, 0.8]}}, "SiO₂": {"cell": "1.45 nm², 101 atoms before the gas, 1×1 k-points and 540 eV", "whole_molecule": {"held_by": "1 bond between its Mo and the face's O and 1 hydrogen bond between its Cl and the face's H", "shortest_distances_Å": {"its Mo to the face's O": 2.28, "its Cl to the face's H": 2.11}, "bader_charge_of_the_bound_molecule_e": -0.04, "binding_energy_eV": {"r²SCAN+rVV10": -1.08, "rev-vdW-DF2": -0.9, "optB88-vdW": -1.18, "HSE06-D3(BJ)": -1.15, "spread": "0.28 eV (26%)"}, "vibrations": "calculated", "desorption": {"log10_prefactor_per_second_at_400_C": 17.6, "log10_rate_constant_per_second": {"r²SCAN+rVV10": [8.3, 10.4, 11.7], "rev-vdW-DF2": [10.0, 11.7, 12.8], "optB88-vdW": [7.4, 9.7, 11.1], "HSE06-D3(BJ)": [7.6, 9.9, 11.3], "spread": [2.6, 2.0, 1.7]}}}, "fastest_reaction_by_r²SCAN+rVV10_at_400_C": {"equation": "O–H* + MoCl₅ → O–MoCl₄* + HCl", "doubts": ["Some of these results are doubtful; see the notes after them."], "sort": "exchange of its Cl with the face's O–H", "lengths_at_its_top_Å": {"O–H, parting": 1.83, "H–Cl, forming": 1.31, "Mo–O, forming": 1.96}, "barrier_eV": {"r²SCAN+rVV10": 0.66, "rev-vdW-DF2": 0.6, "optB88-vdW": 0.56, "HSE06-D3(BJ)": 0.64, "spread": "0.10 eV (15%)"}, "reaction_energy_with_the_by_product_in_the_gas_eV": {"r²SCAN+rVV10": -0.2, "rev-vdW-DF2": -0.15, "optB88-vdW": -0.4, "HSE06-D3(BJ)": -0.35, "spread": "0.25 eV (125%)"}, "the_same_with_the_product_settled_to_a_lower_form_which_the_rates_do_not_use_eV": {"r²SCAN+rVV10": -0.67, "rev-vdW-DF2": -0.5, "optB88-vdW": -0.65, "HSE06-D3(BJ)": -0.72, "spread": "0.22 eV (33%)"}, "desorption_barrier_of_the_by_product_eV": {"r²SCAN+rVV10": 0.34, "rev-vdW-DF2": 0.31, "optB88-vdW": 0.4, "HSE06-D3(BJ)": 0.37, "spread": "0.09 eV (26%)"}, "vibrations": "calculated", "log10_prefactor_per_second_at_400_C": 13.3, "notes_on_the_results": {"doubts": ["Another proposed path, which might be lower, came to nothing in DFT."]}}, "log10_rate_of_the_fastest_reaction_per_site_per_second": {"r²SCAN+rVV10": [3.1, 2.3, 1.8], "rev-vdW-DF2": [2.2, 1.6, 1.2], "optB88-vdW": [4.1, 3.7, 3.1], "HSE06-D3(BJ)": [3.8, 3.0, 2.4], "spread": [1.9, 2.1, 1.9]}, "other_reactions": [{"equation": "MoCl₅ → MoCl₄* + Cl*", "no_result": "DFT followed it, but its top, its product or its rate was unsound, so its values are left out. As calculated it wasn't clearly faster than those that are given, though it might be."}]}}, "co_reactant_on_the_clean_surface": {"Ir(111)": {"cell": "1.02 nm², 64 atoms before the gas, 3×3 k-points and 570 eV", "whole_molecule": {"held_by": "no bond or hydrogen bond, going by distances", "shortest_distances_Å": {"its H to the face's Ir": 3.02}, "bader_charge_of_the_bound_molecule_e": -0.01, "binding_energy_eV": {"r²SCAN+rVV10": -0.05, "rev-vdW-DF2": -0.04, "optB88-vdW": -0.05, "spread": "0.01 eV"}, "vibrations": "calculated", "desorption": {"log10_prefactor_per_second_at_400_C": 10.8, "log10_rate_constant_per_second": {"r²SCAN+rVV10": [11.3, 11.2, 11.1], "rev-vdW-DF2": [11.5, 11.4, 11.2], "optB88-vdW": [11.3, 11.2, 11.1], "spread": [0.2, 0.2, 0.1]}}}, "fastest_reaction_by_r²SCAN+rVV10_at_400_C": {"equation": "H₂ → H* + H*", "doubts": ["Some of these results are doubtful; see the notes after them."], "sort": "scission of its H–H bond", "bader_charge_of_the_gas's_atoms_at_its_end_e": -0.11, "vibrations": "calculated", "notes_on_the_results": {"doubts": ["No barrier was found on the path to its product. By r²SCAN+rVV10 at 400 °C its H could return within a second, so its rate holds only if that H is carried off."]}}, "log10_rate_of_the_fastest_reaction_per_site_per_second": {"r²SCAN+rVV10": [6.2, 6.2, 6.1], "rev-vdW-DF2": [6.2, 6.2, 6.1], "optB88-vdW": [6.2, 6.2, 6.1], "spread": [0.0, 0.0, 0.0]}}}, "comparison": {"about": "These are calculated steps on ideal slabs, and no forecast of whether or where a film grows, even where the methods agree. A rule that we built on such steps called 22 of 50 published cases of selective deposition rightly (44%), where always saying “no selectivity” gets 25. What follows comes from the same states as the rates above. The precursor's uptake is how often an empty site gains it for at least a second. Where the bound molecule stays that long, every collision is assumed to count, less any that a calculated saddle before that state turns back. Otherwise it's the collisions times the chance of its likeliest reaction that leaves its central atom there. It has a range where a product can fall back or carry that atom off, or where the whole molecule, if it ignored its neighbours, would fill most sites but leaves within a second, as the further step that uses that state up takes a second or no time. Where r²SCAN+rVV10 has a by-product leave within that second, its calculated exit is the further step, and gives no range.", "log10_of_the_precursor's_uptake_on_Ir(111)_over_that_on_SiO₂": {"r²SCAN+rVV10": [1.0, 1.8, 2.2], "rev-vdW-DF2": [2.0, 2.5, 2.8], "optB88-vdW": [0.0, 0.4, 1.0], "spread": [2.0, 2.1, 1.8]}, "at_400_C": "By r²SCAN+rVV10, on Ir(111) the precursor binds by 4.2 eV and stays, and is assumed to be taken up at every collision, which is an upper limit, as any barrier on its way in is left out. On SiO₂ the precursor is taken up by reacting (O–H* + MoCl₅ → O–MoCl₄* + HCl), at about 10^2 s⁻¹. On SiO₂ that reaction may have an easier way than the one that is given, so the rate may be too low. Its calculated uptake is at least tenfold faster on Ir(111) by r²SCAN+rVV10 and rev-vdW-DF2, but within tenfold on the two by optB88-vdW. It's over 1 s⁻¹ on both by all 3 methods."}, "run_times": {"about": "Measured hours of all the calculations that this pair draws on, most of which other records share. A card is a GPU.", "programs": ["dft", "dft", "PET-MAD-S 1.6.0", "simple-dftd3 1.7"], "r²SCAN+rVV10": {"core_hours": 555.84}, "rev-vdW-DF2": {"core_hours": 22.26}, "optB88-vdW": {"core_hours": 16.63}, "HSE06-D3(BJ)": {"core_hours": 6.76, "card_hours": 0.06}, "ωB97M-V": {"core_hours": 2.57}, "searches, and other runs": {"core_hours": 70.87, "card_hours": 0.06}}}